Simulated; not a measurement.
{"formula": "Na3DyCl6", "space_group": "P2_1/c", "property": "doping limits", "method": {"name": "r²SCAN+rVV10 supercells of the charged native defects, at one k-point, corrected for their size, and set against HSE06's band edges", "program": "VASP 6.6.1, with our DFT code for the band edges and the permittivity, and pydefect 0.10.1 for the correction", "known_error": "Where two crystals' limits differed by 0.75 eV or more, the one with the lower value had reached the higher measured carrier density in 26 of 26 p-type pairs, mostly against three oxides, and 36 of 47 n-type ones, and in wide gaps the limits can be too hopeful by 0.7 eV or more."}, "notes": ["A limit is the Fermi level at which the first of these native defects costs nothing, and says nothing of whether a dopant dissolves or is shallow. The growth may be as rich in Cl as the element is at 0 K, and isn't limited by the hot gas.", "The remaining notes are on the crystal's structure and ground state.", "Dy is calculated as trivalent, with its 4f electrons held in the core, so their moment and levels are left out. Its PAW file is pslibrary's, regenerated with an added f projector that was set by agreement with VASP.", "The gap in r²SCAN+rVV10 is usually too narrow, but the 4f levels that are left out, above all Pr's and Tb's, can really lie inside a wide gap, and make the real one narrower still."], "caution": "Some of these results are doubtful; see the notes after them.", "values": {"host_band_gap_eV": 6.77, "p_type_limit_above_valence_band_eV": null, "n_type_limit_below_conduction_band_eV": 1.3, "growth_for_these_limits": "the best for each doping", "are_only_lower_bounds": true}, "structure": {"cell": {"a": 6.7, "b": 7.226, "c": 11.932, "beta": 122.89}, "sites": [["Na", "2a", 0, 0, 0], ["Na", "4e", 0.2077, 0.0882, 0.7418], ["Dy", "2d", 0.5, 0, 0.5], ["Cl", "4e", 0.1114, 0.1802, 0.4313], ["Cl", "4e", 0.2518, 0.6917, 0.4205], ["Cl", "4e", 0.4052, 0.0625, 0.2576]], "relaxed_in": "r²SCAN+rVV10", "starting_structure": "a measured one from the Crystallography Open Database"}, "ground_state": {"method": "r²SCAN+rVV10", "program": "our DFT code", "energy_above_hull_meV_per_atom": 7, "magnetic_order_without_4f_moments": "none"}, "notes_on_the_results": {"notes": ["The limits are from vacancies of Na, Dy and Cl; the vacancy of a whole DyCl₆ ion; interstitial Na, Dy and Cl; the antisites Cl on Na, Cl on Dy, Na on Cl, Dy on Cl, Dy on Na and Na on Dy. Net charges are in brackets, with any spin. With its electrons paired, each is taken at its usual charges, or, if it has none, at growing charges of both signs, up to one that is too great for it, and beyond 4 only as far as its ions' full charges lead. Unpaired electrons are tried where one of those states has a level for them. A listed state needn't be the defect's stable one anywhere in the gap, and at a high charge may include carriers that the host traps beside it. No molecular ion was calculated as an interstitial. The supercell has 60 atoms, and its images lie 9.9 Å apart. There, at one mean-value k-point, away from Γ, VASP relaxed 116 defect structures with PBEsol, and then, with r²SCAN+rVV10, each defect's best at each charge that it held. A relaxation stops, often at its first step in the second functional, once it is predicted to gain under 4 meV more in the first or 8 meV in the second, and that gain is counted. One that runs out of steps may have up to 50 meV left. The size correction (after Kumagai and Oba) uses a static permittivity taken as 7 to 40 by axis. In our DFT code's perturbation theory with r²SCAN a polar vibration is too near zero in frequency to fix the permittivity, and that vibration is taken as real and very soft.", "Aligned by the mean electrostatic potential, HSE06's valence-band top lies 0.55 eV below r²SCAN+rVV10's, and its conduction-band bottom 0.29 eV above r²SCAN+rVV10's, whose gap is 5.92 eV with the supercell's settings. The 4f electrons of Dy are held in the core, so any band edge, level or trapping that they would bring is left out. The chemical potentials are bounded by the crystal's competing phases, calculated in our DFT code with r²SCAN+rVV10 at 0 K. Any lower form of its own formula is ignored. These energies put the crystal 7 meV per atom above its competing phases of other formulas, which is within the functional's error, so it is taken as level with them, which narrows the chemical potentials' range or fixes them.", "p-type limit: not settled, since the whole cell rearranged around Cl on Na (4+), which might pin first. The structures that did settle put it at 0.99 eV or more, counted from the valence-band top into the gap. With the Fermi level at that value, Dy on Na (2+) costs nothing. This is with chemical potentials, counted from the elements at 0 K, of −4.22 eV for Na, −10.65 eV for Dy and −0.07 eV for Cl, in equilibrium with solid DyCl₃ from the Materials Project, solid NaCl from the Materials Project, solid NaCl₃ from the Materials Project and solid Na₂DyCl₅ (structure by analogy).", "In that growth, with the Fermi level at the valence-band top, the formation energies, in the order in which the donors would pin it, are −1.98 eV for Dy on Na (2+), −0.56 eV for interstitial Cl (+), −0.45 eV for interstitial Na (+), −0.26 eV for the Cl vacancy (+), −0.68 eV for interstitial Dy (3+), −0.45 eV for Cl on Na (2+), −0.65 eV for the DyCl₆ vacancy (3+), −0.64 eV for Cl on Na (3+, spin 1/2), −0.30 eV for Na on Cl (2+), 0.39 eV for Cl on Na (+, spin 1/2), 0.84 eV for Cl on Dy (2+), 0.91 eV for Cl on Dy (+, spin 1/2), 3.46 eV for interstitial Dy (2+, spin 1/2), 2.93 eV for Dy on Na (+, spin 1/2), 7.85 eV for Dy on Cl (2+), 4.23 eV for Na on Cl (+, spin 1/2) and 12.85 eV for Dy on Cl (+, spin 1/2). For a lower form of interstitial Dy (3+), a lower form of Na on Cl (2+), Na on Cl (4+), a lower form of Dy on Cl (2+), Dy on Cl (4+) and Dy on Cl (3+) there is only a rough estimate from PBEsol, by which each would pin the Fermi level later. Dy on Na (2+) has 7 Cl at 2.70 to 2.89 Å, where Na had 6 Cl at 2.79 to 3.15 Å.", "n-type limit: 1.30 eV, counted from the conduction-band bottom into the gap. With the Fermi level there, the Na vacancy (−) costs nothing. This is with chemical potentials, counted from the elements at 0 K, of −0.78 eV for Na, −0.32 eV for Dy and −3.52 eV for Cl, in equilibrium with solid DyCl₃ from the Materials Project, solid NaCl from the Materials Project, solid Na₂DyCl₅ (structure by analogy) and solid Dy₂Cl₃ (structure by analogy). The limit depends on how stable solid Dy₂Cl₃ really is, for which only a predicted structure was used.", "In that growth, with the Fermi level at the conduction-band bottom, the formation energies, in the order in which the acceptors would pin it, are −1.30 eV for the Na vacancy (−), −1.88 eV for Na on Dy (2−), −1.64 eV for Cl on Na (2−), −2.20 eV for the Dy vacancy (3−), −0.56 eV for interstitial Cl (−), 0.52 eV for the Cl vacancy (−), 2.09 eV for Na on Cl (3−, spin 1/2), 2.95 eV for Na on Cl (4−), 3.73 eV for Dy on Cl (4−), 2.76 eV for the Dy vacancy (2−, spin 1/2), 2.94 eV for Na on Cl (2−), 3.10 eV for Dy on Cl (2−), 2.16 eV for Na on Cl (−, spin 1/2), 2.80 eV for Cl on Na (−, spin 1/2), 6.07 eV for Cl on Dy (2−), 3.28 eV for Dy on Cl (−, spin 3/2), 3.56 eV for Na on Dy (−, spin 1/2) and 10.70 eV for Cl on Dy (−, spin 1/2). Where a defect costs more at a greater charge, by these energies it never takes that charge with the Fermi level in the gap. For Cl on Na (4−), Cl on Dy (4−), Cl on Dy (3−), a lower form of Na on Cl (4−) and a lower form of Dy on Cl (4−) there is only a rough estimate from PBEsol, by which each would pin the Fermi level later. Around the Na vacancy (−), its 6 nearest Cl (at first 2.79 to 3.15 Å away) move by up to 0.3 Å outwards.", "HSE06 often falls short in a gap this wide. DD-RSH-CAM, a hybrid whose exact exchange follows the crystal's screening in r²SCAN, puts the band edges 8.9 eV apart, by our DFT code and without spin–orbit coupling. With its edges in place of HSE06's, the same defects would give an n-type limit of 2.01 eV. That can't be trusted across so large a difference, but the limits from HSE06 are probably too hopeful.", "Cl on Dy (4+) and Cl on Dy (3+) are left out, since each doesn't hold that charge here, and takes electrons from the valence band or from distant atoms. Dy on Cl (3−) is left out, since it doesn't hold that charge here, and gives electrons to the conduction band or to distant atoms. Whether a defect holds a charge was tested only in PBEsol or r²SCAN, so a state that is left out might be held with the Fermi level between r²SCAN's band edge and HSE06's. A hole or an electron in a wide orbital that is made of a band's own states is taken to move with that band's edge from r²SCAN to HSE06. The formation energies above include that change, which is 0.59 eV for Na on Cl (2−)."]}, "run_times": {"this_property": ["Our DFT code, r²SCAN single point (20 atoms, 24 k-points): 13 s on 4 vCPUs (Intel Xeon).", "Our DFT code, r²SCAN single point (20 atoms, 90 k-points): 13 s on 16 vCPUs (Intel Xeon).", "Our DFT code, r²SCAN single point with band energies, 2 runs (20 atoms, 24 k-points): 7 s (bands at 51 k-points) and 10 s (bands at 24 k-points) on 16 vCPUs.", "Our DFT code, r²SCAN single point with band energies (20 atoms, 40 k-points, bands at 4 k-points): 23 s on 4 vCPUs (Intel Xeon).", "Our DFT code, HSE06 single point with band energies (20 atoms, 12 k-points, bands at 3 k-points): 85 s on 16 vCPUs (Intel Xeon).", "Our DFT code, r²SCAN DFPT Γ-point phonons, permittivity and Born charges with their ground state (20 atoms, 24 k-points, 96-point k-mesh for the field's response in a reduced basis): 10 min on 16 vCPUs (Intel Xeon).", "pydefect, finite-size charge corrections, 153 runs: 2 to 4 s each on 4 vCPUs (AMD EPYC), summing to 6.4 min.", "Our DFT code, r²SCAN DFPT permittivity and Born charges with their ground state (20 atoms, 24 k-points, 96-point k-mesh for the field's response in a reduced basis): 3.2 min on 16 vCPUs (AMD EPYC).", "Our DFT code, RPA@r²SCAN dielectric matrix at one q-point with its ground state (20 atoms, 2 k-points, 2,024 empty bands, 150 eV screening cutoff): 3.4 min on 16 vCPUs (Intel Xeon).", "Our DFT code, DD-RSH-CAM single point (20 atoms, 12 k-points): 52 s on 16 vCPUs (AMD EPYC).", "Our DFT code, DD-RSH-CAM's screened stand-in single point with band energies (20 atoms, 12 k-points, bands at 3 k-points): 2.6 min on 16 vCPUs (Intel Xeon).", "Its runs, timed or not, include those on the perfect crystal, and any on an element, but not those behind its hull of competing phases."]}}